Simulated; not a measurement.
{"subject": "Diffusion of one Y adatom on Cu(111)", "series": ["Adatoms on Cu(111), in which the adatom changes", "Y adatoms on metals' close-packed faces, in which the substrate's metal changes"], "substrate": "The cell has Cu₆₄ and one adatom, in 10.07 × 10.07 Å at 60°, and is 21.7 Å high. It was cut from the fcc crystal (a = 3.561 Å in r²SCAN+rVV10), with close-packed rows along x, and its lowest 32 atoms are held. The clean slab was relaxed in each semilocal method, also from one random shake, which found nothing lower by over 0.02 eV. No other reconstruction was tried, whatever the real face does.", "method": {"r²SCAN+rVV10": "Plane-wave PAW in the DFT code, with a cutoff of 450 eV (the middle of a smooth one), 3 × 3 k-points centred on Γ, Gaussian smearing of 0.15 eV extrapolated to zero, and a dipole correction. Sites and saddles were run without spin, unless a test of each found a lower magnetic state. Each site and saddle is converged to 0.03 eV/Å on DFT's own forces, and each saddle's DFT curvature along its path is negative or nearly zero, unless a doubt says otherwise. Forces had an SCF tolerance of 1e-6 eV an atom, which is looser than the default. Each energy had the default, and the program's search for lower electronic states.", "PBEsol": "Converged in the same way at its own lattice constant (+0.1%), with a cutoff of 420 eV. Its points began at r²SCAN+rVV10's, and it had no search of its own for other sites or paths.", "RPBE": "Converged in the same way at its own lattice constant (+3.2%), with a cutoff of 420 eV. Its points began at r²SCAN+rVV10's, and it had no search of its own for other sites or paths.", "search": "The learned potential PET-MAD-S v1.6.0 and then PET-OMAD-S v1.0.0, corrected to this case's 18 r²SCAN+rVV10 points, proposed the structures. From 6 unlike places it found 2 sites and traced 2 paths between sites, and 6 exchanges with one surface atom, of which DFT followed the lowest if it came within about 0.6 eV of the hops. Every energy here is DFT's, but which sites a saddle joins, and the stability of each point in other directions, rest on that corrected potential. An exchange that DFT didn't follow can still end far below the adatom's lowest site.", "left_out": "The energies have no zero-point or thermal part, and no spin–orbit coupling. The cell is neutral, and the surface has no defects but those named."}, "known_errors": ["Against 87 measured barriers on flat faces, mostly of metals, r²SCAN+rVV10's median error is 26% (0.08 eV), more often too high than too low, which misses our mark of 20%. Between cases that share an adatom or a substrate and differ by over 0.1 eV, it has the right order in 169 of 186 pairs, with a mean error of 47% of the mean difference. The measurements have errors too, and those of different laboratories sometimes differ severalfold. On the 67 that all three have, the median errors are 25% in r²SCAN+rVV10, 26% in PBEsol and 19% in RPBE.", "Against 26 measured adsorption energies of metal atoms, nearly all on metals, r²SCAN+rVV10's median error is 26% (0.53 eV; always guessing the measured median gives 15%), and it binds too strongly in 21. That misses our mark of 10%.", "A harder search from other starts, begun on another potential, was made for 24 random cases of this sort. It changed none of 31 barriers by over 0.03 eV, and 2 more had a value in only one of the searches. Rearranged structures are only met by chance, and it met one over 0.1 eV below the usual search's lowest in 1 of those cases. In one its lowest site was 1.6 eV (20%) higher.", "In 15 random cases on flat metals, two more layers with a finer k-mesh and more vacuum changed barriers by a mean of 0.01 eV (2% of their mean size) and at most 0.03 eV, and adsorption energies by a mean of 0.04 eV (1% or less of their mean size) and at most 0.14 eV. In 1 case the larger cell gave no barrier. In one more the two cells' lowest sites were unlike structures, 2.8 eV apart.", "In 11 random cases on flat metals, a wider cell changed barriers by a mean of 0.01 eV (3% of their mean size) and at most 0.07 eV, and adsorption energies by a mean of 0.04 eV (1% of their mean size) and at most 0.11 eV. In one more the two cells' lowest sites were unlike structures, 1.1 eV apart."], "meanings": "An adsorption energy is from the clean slab and the free atom, and is negative where the atom binds. A barrier for hopping is the highest saddle on the lowest route that was found from the adatom's lowest site to a copy of it, less that site's energy. A structure counts as rearranged, and not as a site, if an atom of the slab has left its place, or if the adatom lies over 2 Å below where it would touch the slab from above (by covalent radii).", "energies_eV": {"barrier for hopping, in the easiest direction": {"r²SCAN+rVV10": 0.017, "PBEsol": 0.02, "RPBE": 0.013}, "adsorption energy": {"r²SCAN+rVV10": -4.307, "PBEsol": -4.522, "RPBE": -3.423}}, "agreement_between_methods": ["The barrier for hopping spans 0.007 eV among these 3 methods, or 42% of their mean size.", "The adsorption energy spans 1.099 eV among these 3 methods, or 27% of their mean size.", "They agree on the sign of each energy that more than one of them gives."], "rates_per_second": {"about": "At 25, 100, 250 and 400 °C, for crossing one copy of that saddle from the site that its barrier counts from, by transition-state theory with no tunnelling or recrossing. Every method takes r²SCAN+rVV10's prefactors, which treat the adatom alone, on a held slab, as a quantum harmonic oscillator. The prefactors haven't been checked against measurements, and an error of 0.1 eV in a barrier changes a rate 49-fold at 25 °C and 5.6-fold at 400 °C.", "hopping, in the easiest direction": {"prefactor": "1.4e12, 1.4e12, 1.4e12, 1.4e12 (from vibrations of 1.5, 1.9 and 5.2 THz at the site, and 2.0 and 5.3 THz across the saddle)", "note": "The barrier is under 3 kT from 25 °C in r²SCAN+rVV10, PBEsol and RPBE. The motion is then no longer by separate hops, and the rate is only a scale.", "r²SCAN+rVV10": "7.3e11, 8.3e11, 9.7e11, 1.1e12", "PBEsol": "6.5e11, 7.6e11, 9.0e11, 1.0e12", "RPBE": "8.5e11, 9.4e11, 1.1e12, 1.1e12", "fastest_over_slowest": "1.3, 1.2, 1.2, 1.1"}}, "routes_in_r²SCAN+rVV10": {"barrier for hopping, in the easiest direction": "Routes of this height span the whole plane. On the corrected potential one of them has 3 moves, of 1.2, 0.4 and 1.1 Å, and advances by (-1.2, 2.2) Å."}, "sites_and_saddles_in_r²SCAN+rVV10": {"lowest site": {"place": "an hcp hollow (above an atom of the second layer)", "nearest_neighbours_A": "2 Cu at 2.58, 1 Cu at 2.65", "height_over_the_clean_slab's_outermost_atom_A": 2.05, "most_displaced_atom_of_the_slab": "Cu, by 0.11 Å", "adatom's_Bader_charge_e": 1.42, "adatom's_Hirshfeld_moment_muB": 0.0, "change_in_the_work_function_eV": -1.81, "atoms_around_the_adatom_A": "Y 0.00 0.00 0.00; Cu 0.14 -1.44 -2.13; Cu -1.18 0.86 -2.13; Cu 1.43 0.83 -2.07; Cu -2.35 -1.35 -1.98; Cu 2.63 -1.35 -1.99; Cu 0.14 2.96 -1.99; Cu 0.14 0.09 -4.11"}, "saddle of the hop": {"energy_over_the_lowest_site_eV": 0.017, "place": "0.3 Å from a bridge", "nearest_neighbours_A": "2 Cu at 2.56, 1 Cu at 2.78", "height_over_the_clean_slab's_outermost_atom_A": 2.06, "most_displaced_atom_of_the_slab": "Cu, by 0.13 Å", "adatom's_Bader_charge_e": 1.42, "adatom's_Hirshfeld_moment_muB": 0.0, "change_in_the_work_function_eV": -1.81, "adatom's_rough_share_of_the_motion_along_the_path": 0.93, "atoms_around_the_adatom_A": "Y 0.00 0.00 0.00; Cu -1.33 -0.27 -2.16; Cu 1.34 -0.27 -2.16; Cu 0.00 1.90 -2.03; Cu 0.00 -2.40 -1.97; Cu -2.50 1.91 -2.00; Cu 2.51 1.91 -2.00; Cu -2.51 -2.44 -2.03; Cu 2.52 -2.44 -2.03"}}, "clean_surface": {"work_function_eV": {"r²SCAN+rVV10": 4.93, "PBEsol": 4.93, "RPBE": 4.6}, "top_layer's_d_band_centre_from_the_Fermi_level_eV": {"r²SCAN+rVV10": {"Cu": -2.63}}}, "free_atom": {"moment_muB": {"r²SCAN+rVV10": 1.0, "PBEsol": 1.0, "RPBE": 1.0}}, "run_times": ["r²SCAN+rVV10 relaxation of a bulk metal in the DFT code (1 atoms): 8 s on 8 vCPUs (AMD EPYC).", "r²SCAN+rVV10 relaxation of a clean slab (64 atoms): 268 s on 16 vCPUs (AMD EPYC).", "search for sites and paths on the learned potential PET-MAD-S v1.6.0 (65 atoms): 214 s on 8 vCPUs (Intel Xeon).", "r²SCAN+rVV10 single points that steer the search in the DFT code, 3 runs (65 atoms): 10 to 13 s each on one H100.", "search for sites and paths on the learned potential PET-OMAD-S v1.0.0, corrected to the DFT points so far, 3 runs (65 atoms): 119 to 257 s each on 8 vCPUs (AMD EPYC).", "r²SCAN+rVV10 points that settle a minimum, and its search for lower states, in the DFT code, 2 runs (65 atoms): 36 to 93 s each on one H100.", "r²SCAN+rVV10 points that settle a saddle, and its search for lower states, in the DFT code, 2 runs (65 atoms): 37 to 59 s each on one H100.", "r²SCAN+rVV10 single point of a clean slab, with the search for lower states, in the DFT code (64 atoms): 239 s on 16 vCPUs (AMD EPYC).", "r²SCAN+rVV10 states of a free atom in the DFT code (1 atoms): 132 s on 8 vCPUs (Intel Xeon).", "r²SCAN+rVV10 single points for the adatom's vibrations in the DFT code, 2 runs (65 atoms): 19 to 23 s each on one H100.", "PBEsol relaxation of a bulk metal in the DFT code (1 atoms): 7 s on 8 vCPUs (AMD EPYC).", "PBEsol relaxation of a clean slab, 2 runs (64 atoms): 11 to 136 s each on 16 vCPUs (AMD EPYC).", "PBEsol single point of a clean slab, with the search for lower states, in the DFT code (64 atoms): 141 s on 16 vCPUs (AMD EPYC).", "PBEsol states of a free atom in the DFT code (1 atoms): 35 s on 8 vCPUs (Intel Xeon).", "PBEsol points that settle a minimum, and its search for lower states, in the DFT code, 2 runs (65 atoms): 29 to 32 s each on one H100.", "PBEsol points that settle a saddle, and its search for lower states, in the DFT code (65 atoms): 30 s on one H100.", "RPBE relaxation of a bulk metal in the DFT code (1 atoms): 6 s on 8 vCPUs (AMD EPYC).", "RPBE relaxation of a clean slab, 2 runs (64 atoms): 14 to 157 s each on 16 vCPUs (AMD EPYC).", "RPBE single point of a clean slab, with the search for lower states, in the DFT code (64 atoms): 157 s on 16 vCPUs (AMD EPYC).", "RPBE states of a free atom in the DFT code (1 atoms): 20 s on 8 vCPUs (AMD EPYC).", "RPBE points that settle a minimum, and its search for lower states, in the DFT code, 2 runs (65 atoms): 25 to 30 s each on one H100.", "RPBE points that settle a saddle, and its search for lower states, in the DFT code (65 atoms): 70 s on one H100."]}